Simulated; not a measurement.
{"formula": "HgCdTe2", "space_group": "P3m1", "property": "surface energy and band edges", "of": {"face": "(0 1 -1 1)", "terminations": ["half a plane of Hg, with Te at 1.62 Å beneath it as cut", "half a plane of Hg, with Cd at 0.58 Å beneath it as cut"]}, "method": {"name": "r²SCAN+rVV10 on a slab", "program": "dft"}, "notes": ["The cut leaves half of one plane on each side, and a face that ends in a whole plane can have very different values.", "The cut breaks 5.1 Hg–Te (2.83 Å) and 2.5 Cd–Te (2.82 Å) bonds per nm², for the two new faces together.", "The slab's two sides differ, so its energy and stress are their means, and any pair of numbers is in the order of the terminations.", "The slab is bare and stoichiometric. A learned potential (PET-OMat) chose its cut.", "The values leave out spin–orbit coupling.", "The remaining notes are on the crystal's structure and ground state.", "With spin–orbit coupling a gap in r²SCAN+rVV10 is usually too narrow, so it needn't be nearer the real one than the gap without."], "caution": "Some of these results are doubtful; see the notes after them.", "values": {"mean_surface_energy_J_per_m2": null, "ionisation_energy_eV": null, "electron_affinity_eV": null}, "structure": {"cell": {"a": 4.606, "c": 7.556}, "sites": [["Hg", "1a", 0, 0, 0], ["Cd", "1b", "1/3", "2/3", 0.4985], ["Te", "1a", 0, 0, 0.3747], ["Te", "1b", "1/3", "2/3", 0.8731]], "relaxed_in": "r²SCAN+rVV10", "starting_structure": "a calculated one from the Open Quantum Materials Database", "slab": {"atoms": 48, "thickness_A": 21.2, "surface_cell": {"a": 8.85, "b": 9.21, "gamma": 74.9}}}, "ground_state": {"method": "r²SCAN+rVV10", "program": "dft", "energy_above_hull_meV_per_atom": 9, "magnetic_order": "none"}, "notes_on_the_results": {"notes": ["As cut, the slab seems to have an electric field inside, from a polar cut or from charge that passes between its sides, and it wasn't relaxed. Another termination of this face needn't have one. Such a field tilts a slab's levels, and makes its energy depend on its thickness. So its figures are unreliable, and none is given as a value.", "The remaining notes are on the crystal's structure and ground state.", "In r²SCAN+rVV10, a gap as narrow as this crystal's is often half the real one, or less."], "on_the_method": {"known_error": "None applies, since it gives no value."}}, "run_times": {"this_property": ["The learned potential PET-OMat, first guess at the structure, which DFT may not use (4 atoms): 10 s on 4 vCPUs (AMD EPYC).", "The learned potential PET-OMat, screening and relaxations of candidate slabs, 4 runs (at most 128 atoms): from 30 s (1 face) to 2.0 min (12 faces) on 16 vCPUs, summing to 3.9 min.", "r²SCAN+rVV10 relaxation in a fixed cell, 10 runs (cell with vacuum): from 29 s (16 atoms, 15 k-points, 6 steps) to 5.4 min (64 atoms, 9 k-points, 11 steps) on 16 vCPUs (AMD EPYC), summing to 19 min.", "r²SCAN+rVV10 single point, 25 runs: from 21 s (28 atoms, 9 k-points, cell with vacuum) to 3.7 min (64 atoms, 30 k-points, cell with vacuum) on 16 vCPUs, summing to 39 min.", "r²SCAN+rVV10 single point, 8 runs: from 18 s (4 atoms, 240 k-points) to 1.9 min (4 atoms, 1,596 k-points) on 4 vCPUs (AMD EPYC), summing to 5.5 min.", "r²SCAN+rVV10 single point with band energies, 5 runs (cell with vacuum): from 70 s (24 atoms, 28 k-points, bands at 22 k-points) to 5.7 min (64 atoms, 12 k-points, bands at 12 k-points) on 16 vCPUs (AMD EPYC), summing to 17 min.", "r²SCAN+rVV10 single point with band energies, 2 runs (4 atoms, bands at 1 k-point): 8 s (144 k-points) and 8 s (196 k-points) on 4 vCPUs (AMD EPYC).", "HSE06 single point (4 atoms, 144 k-points): 12 s on 16 vCPUs (AMD EPYC).", "HSE06 single point with band energies (4 atoms, 144 k-points, bands at 4 k-points): 28 s on 16 vCPUs (AMD EPYC).", "HSE06 single point, 3 runs (cell with vacuum): from 10 min (16 atoms, 12 k-points) to 42 min (32 atoms, 6 k-points) on 16 vCPUs (AMD EPYC), summing to 83 min.", "HSE06 single point (48 atoms, 4 k-points, cell with vacuum): 74 min on 32 vCPUs (AMD EPYC).", "Together these used 83 vCPU-hours.", "These runs were for 7 cuts of its faces together."]}}